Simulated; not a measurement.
{"formula": "C10H20O6", "space_group": "P2_1", "property": "orbital make-up of the electronic states", "method": {"name": "r²SCAN+rVV10, with Löwdin's projections of the states", "program": "our DFT code", "known_error": "In our tests on 61 crystals, our DFT code and VASP agreed within 0.05 eV on a centre and 1 point on a share nine times in ten, but another choice of orbitals often changes a share by 10 to 60% of itself, and typically moves a centre by 0.1 eV, or by 0.3 for an early metal's d and 0.7 for a metal's p."}, "notes": ["Our DFT code projects the states on free atoms' orbitals, made orthogonal by Löwdin's method, and our own script averages over energy, so counts and shares are approximate.", "A shell's centre is the mean energy of the middle 80% of its filled states, over all its element's atoms, and its marks are the means around their 10% and 90% points. Its count includes its share of the bonds, so a formally empty shell has one too.", "Energies are from the valence-band top, and states are counted down to −12 eV. A shell may have gaps between its marks, so its centre is a mean and needn't be a level. Weight in a distant band can pull a mark far out, and the centre too.", "The shares of the highest filled and the lowest empty state are means over any states that are degenerate with them. Those within 0.3 eV can differ, since a flatter band nearby can outweigh that state.", "The rest of the states lies in shells that aren't named, such as most elements' outer s, or in no orbital, as between the atoms.", "The remaining notes are on the crystal's structure and ground state.", "In a crystal of molecules, the gap in r²SCAN+rVV10 was typically 35 to 45% narrower than by G₀W₀ in our tests."], "caution": "Some of these results are doubtful; see the notes after them.", "values": {"filled_shells": {"C 2p": {"electrons_per_atom": 2.8, "centre_eV": -4.45, "lower_mark_eV": -8.5, "upper_mark_eV": -1.7}, "H 1s": {"electrons_per_atom": 0.7, "centre_eV": -4.97, "lower_mark_eV": -10.4, "upper_mark_eV": -2.1}, "O 2p": {"electrons_per_atom": 4.7, "centre_eV": -3.5, "lower_mark_eV": -8.2, "upper_mark_eV": -0.5}}, "shares_within_0.3_eV_of_the_valence_band_top_percent": {"O 2p": 65, "C 2p": 23, "H 1s": 7, "the rest": 4}, "shares_within_0.3_eV_of_the_conduction_band_bottom_percent": {"H 1s": 47, "C 2p": 13, "O 2p": 4, "the rest": 36}, "shares_of_the_highest_filled_state_percent": {"O 2p": 64, "C 2p": 25, "H 1s": 6, "the rest": 4}, "shares_of_the_lowest_empty_state_percent": {"H 1s": 50, "C 2p": 11, "O 2p": 3, "the rest": 37}}, "structure": {"cell": {"a": 5.779, "b": 8.364, "c": 12.155, "beta": 103.6}, "sites": [["C", "2a", 0.022, 0.0061, 0.2687], ["C", "2a", 0.0269, 1, 0.8442], ["C", "2a", 0.0282, 0.8736, 0.4349], ["C", "2a", 0.0384, 0.3276, 0.7552], ["C", "2a", 0.1146, 0.7813, 0.1633], ["C", "2a", 0.1884, 0.6064, 0.1588], ["C", "2a", 0.2237, 0.388, 0.5491], ["C", "2a", 0.2063, 0.8381, 0.544], ["C", "2a", 0.2271, 0.0378, 0.2112], ["C", "2a", 0.3967, 0.5589, 0.254], ["H", "2a", 0.0105, 0.8126, 0.0779], ["H", "2a", 0.0123, 0.3776, 0.1353], ["H", "2a", 0.07, -0.0003, 0.7615], ["H", "2a", 0.1274, 0.5873, 0.7638], ["H", "2a", 0.1832, 0.041, 0.9069], ["H", "2a", 0.1266, 0.5925, -0.0084], ["H", "2a", 0.1518, 0.732, 0.5833], ["H", "2a", 0.2279, 0.3064, 0.7911], ["H", "2a", 0.2113, 0.9397, 0.6006], ["H", "2a", 0.2332, 0.4843, 0.4898], ["H", "2a", 0.2698, 0.1731, 0.0847], ["H", "2a", 0.2711, 0.2754, 0.5146], ["H", "2a", 0.3521, 0.4112, 0.629], ["H", "2a", 0.3734, 0.1048, 0.2651], ["H", "2a", 0.3548, 0.5795, 0.3355], ["H", "2a", 0.3823, 0.8208, 0.5281], ["H", "2a", 0.4356, 0.4323, 0.2457], ["H", "2a", 0.4275, 0.3907, 0.0442], ["H", "2a", 0.4436, 0.7421, 1], ["H", "2a", 0.4452, 0.128, 0.749], ["O", "2a", 0.0391, 0.7539, 0.3526], ["O", "2a", 0.1019, 0.0166, 0.3877], ["O", "2a", 0.1366, 0.1181, 0.1093], ["O", "2a", 0.269, 0.5856, 0.0546], ["O", "2a", 0.3177, 0.8849, 0.1924], ["O", "2a", 0.4755, 0.2792, 0.0573]], "relaxed_in": "r²SCAN+rVV10", "starting_structure": "a measured one from the Crystallography Open Database"}, "ground_state": {"method": "r²SCAN+rVV10", "program": "our DFT code", "energy_above_hull_meV_per_atom": 149, "magnetic_order": "none"}, "notes_on_the_results": {"notes": ["What a shell has below the lowest energy that is counted, as in the 2s bands of N, O and F, is left out, so its count can be short. That limit may run through a band here, so the marks and centres of H 1s may depend on it.", "The remaining notes are on the crystal's structure and ground state.", "Its volume ends 8% smaller than in the measured structure from which it began. The calculation leaves out thermal and zero-point expansion."]}, "run_times": {"this_property": ["Our DFT code, r²SCAN+rVV10 single point with density of states (72 atoms, 45 k-points, 350-point k-mesh for the density of states): 6.9 min on 16 vCPUs (Intel Xeon)."]}}